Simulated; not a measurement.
{"formula": "Mn4SiO4(TeO3)Br2", "space_group": "P2_1/m", "property": "band gap", "method": {"name": "HSE06, without phonons or spin–orbit coupling, but for the values that name the coupling", "program": "dft", "known_error": "We have no test on such magnets, and in our tests on 44 magnetic insulators of 3d metals HSE06 missed the measured gap by 0.7 eV on average."}, "notes": ["Whether the gap is direct is judged in the zone of the magnetic cell, which is twice as large as the crystal's primitive cell and folds its bands.", "Excitations within a partly filled d shell can absorb light far below this gap.", "That is with the moments along c, and is only an estimate, since a magnet's band edges may be other states in the two methods.", "The remaining notes are on the crystal's structure and ground state.", "r²SCAN+U+rVV10 can choose the wrong magnetic order, or give one to a crystal that really has none."], "caution": "The crystal's structure or ground state is in some doubt; see the notes after the results.", "structure": {"cell": {"a": 5.546, "b": 6.452, "c": 12.788, "beta": 93.67}, "sites": [["Mn", "2e", 0.0407, 0.25, 0.3218], ["Mn", "2e", 0.1495, 0.25, 0.8338], ["Mn", "4f", 0.3565, 0.0047, 0.133], ["Si", "2e", 0.8448, 0.25, 0.061], ["O", "2e", 0.1206, 0.25, 0.1143], ["O", "2e", 0.4909, 0.25, 0.7642], ["O", "2e", 0.848, 0.25, 0.9323], ["O", "4f", 0.1048, 0.5475, 0.2726], ["O", "4f", 0.2934, 0.5363, 0.9091], ["Te", "2e", 0.7051, 0.25, 0.652], ["Br", "2e", 0.1545, 0.25, 0.5196], ["Br", "2e", 0.5764, 0.25, 0.3233]], "relaxed_in": "r²SCAN+U+rVV10 (U = 1.7 eV on Mn)", "starting_structure": "a measured one from the Crystallography Open Database"}, "values": {"band_gap_eV": 3.78, "gap_type": "indirect, but nearly direct", "least_direct_gap_eV": 3.8, "band_gap_with_spin_orbit_eV": 3.73, "sizes_of_the_largest_moments_within_atomic_spheres_μB": {"Mn": 4.25}}, "ground_state": {"method": "r²SCAN+U+rVV10", "program": "dft", "energy_above_hull_meV_per_atom": 0, "band_gap_eV": 2.85, "band_gap_with_spin_orbit_eV": 2.8, "magnetic_order": "antiferromagnetic"}, "notes_on_the_results": {"notes": ["The gap with spin–orbit coupling is HSE06's, less the 0.05 eV that the coupling takes from the gap in r²SCAN+U+rVV10 on this structure.", "The remaining notes are on the crystal's structure and ground state.", "In its magnetic order, a distortion strains the crystal by up to 0.2% and shifts atoms by up to 0.02 Å, which is averaged out in the structure that is given."]}, "run_times": {"this_property": ["HSE06 single point with band energies (60 atoms, 6 k-points, bands at 8 k-points, spin-polarised): 3.5 min on 32 vCPUs (AMD EPYC)."]}}